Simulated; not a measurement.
{"formula": "V4OF11", "space_group": "P1", "property": "effective masses", "method": {"name": "r²SCAN+U without spin–orbit coupling or phonons, as the bare bands' conductivity masses, averaged over each edge's carriers at 300 K", "program": "The DFT code and BoltzTraP2 26.3.1"}, "notes": ["A carrier's mass is the harmonic mean over directions.", "The distance to the next band is the least at one k-point, among the states within 0.1 eV of the edge.", "A density-of-states mass is that of one band with both spins which would hold as many carriers.", "The moments are held in their order, which a real crystal may have lost at 300 K. Another order, even of nearly the same energy, can halve or double a heavy mass.", "The calculated cell is nearly 2 copies of a smaller one. That folds the bands, so the next band can be the same one, brought from another wavevector.", "These masses can depend strongly on the U, and with the same U two codes differed by a quarter in one of our tests. Real carriers in such a crystal may hop as small polarons, which are left out.", "The remaining notes are on the crystal's structure and ground state.", "In our tests on five chlorides and bromides, the gap in r²SCAN with a U was up to 1.5 eV too narrow. We have tested no fluoride, whose gap may be several eV too narrow.", "r²SCAN+U can choose the wrong magnetic order, or give one to a crystal that really has none."], "caution": "Some of these results are doubtful; see the notes after them.", "values": {"electron_mass_mₑ": 14, "electron_masses_by_direction_mₑ": {"at 4° from c": 7.7, "at 8° from [110]": 16, "at 4° from [1−10]": 46}, "electron_density_of_states_mass_mₑ": 9.8, "effective_density_of_conduction_states_at_300_K_per_cm3": 7.7e+20, "distance_to_the_next_conduction_band_of_its_spin_eV": 0.04, "distance_to_the_conduction_bottom_of_the_other_spin_eV": 1.14, "hole_mass_mₑ": 9.0, "hole_masses_by_direction_mₑ": {"at 10° from [110]": 6.7, "at 10° from [1−10]": 8.8, "at 7° from the normal to the ab plane": 14}, "hole_density_of_states_mass_mₑ": 4.6, "effective_density_of_valence_states_at_300_K_per_cm3": 2.5e+20, "distance_to_the_next_valence_band_of_its_spin_eV": 0.08, "distance_to_the_valence_top_of_the_other_spin_eV": "over 3"}, "structure": {"cell": {"a": 5.106, "b": 5.336, "c": 7.325, "alpha": 85.84, "beta": 89.45, "gamma": 89.97}, "sites": [["V", "1a", 0, 0, 0], ["V", "1a", 0.0016, 0.0005, 0.502], ["V", "1a", 0.5019, 0.5004, -0.0003], ["V", "1a", 0.5124, 0.5006, 0.4781], ["O", "1a", 0.589, 0.5004, 0.259], ["F", "1a", 0.1208, 0.0021, 0.7541], ["F", "1a", 0.19, 0.3098, 0.4484], ["F", "1a", 0.1886, 0.6907, 0.0507], ["F", "1a", 0.307, 0.8102, 0.4453], ["F", "1a", 0.3135, 0.195, 0.0575], ["F", "1a", 0.3997, 0.4986, 0.7393], ["F", "1a", 0.6859, 0.8058, 0.9397], ["F", "1a", 0.6967, 0.1936, 0.5599], ["F", "1a", 0.8086, 0.6924, 0.5577], ["F", "1a", 0.8103, 0.3082, 0.9456], ["F", "1a", 0.8816, 0.9976, 0.2482]], "relaxed_in": "r²SCAN+U (U = 1 eV on V)", "starting_structure": "a calculated one from the Materials Project"}, "ground_state": {"method": "r²SCAN+U", "program": "dft", "energy_above_hull_meV_per_atom": 2, "magnetic_order": "ferromagnetic"}, "notes_on_the_results": {"notes": ["Holes: 6.73 mₑ at 10° from [110], 8.80 at 10° from [1−10] and 14.3 at 7° from the normal to the ab plane, with a harmonic mean of 9.03. Their density-of-states mass, that of one band with both spins which would hold as many carriers as all their valleys do, is 4.64 mₑ. At the edge's own wavevector, the next band of its spin lies 0.25 eV lower. Among the states within 0.1 eV of the edge, that vertical distance falls to about 0.08 eV. The other spin's edge lies about 3.02 eV lower.", "The gap of these bands, 1.30 eV, is well under HSE06's, 2.78, but HSE06 can overstate the gaps of such compounds, so either may be the nearer."], "on_the_method": {"known_error": "We have no test on magnets or on bands as narrow as its electrons' and holes', whose masses depend strongly on the functional and the U, and whose real carriers often hop as small polarons."}}, "run_times": {"this_property": ["r²SCAN+U single point with band energies, 5 runs (16 atoms, 200 k-points, spin-polarised): from 33 s (bands at 1 k-point) to 77 s (bands at 320 k-points) on 16 vCPUs (AMD EPYC), summing to 4.6 min.", "BoltzTraP2, band interpolation and Boltzmann transport (16 atoms, 10 bands, 388 irreducible k-points): 5 s on 4 vCPUs (Intel Xeon).", "Together these used 74 vCPU-minutes."]}}